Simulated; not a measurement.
{"formula": "Cs2AgBiBr6", "space_group": "Fm-3m", "property": "the elastic constants, and the bulk, shear and Young's moduli", "method": {"name": "small strains, starting from the crystal as relaxed in optB86b-vdW", "program": "VASP 6.6.1", "run_in": "optB86b-vdW", "as_run": ["VASP strained the relaxed crystal, in optB86b-vdW."], "in_general": "The cell is strained slightly along each independent direction, its atoms are relaxed, and the elastic constants are read from the stresses, in the ground state's own method and magnetic order. The moduli are Hill's means for a dense polycrystal at 0 K. They say how a perfect crystal gives at first, and nothing of when it yields or breaks. Our DFT code, VASP or ABINIT gives the forces and stresses, and our own scripts fit the constants to them. Outside our DFT code they also relax the atoms, and they correct VASP's stress for its cutoff."}, "notes": ["VASP strained the relaxed crystal, in optB86b-vdW."], "values": {"bulk_modulus_in_GPa": 26, "shear_modulus_in_GPa": 10, "Young's_modulus_in_GPa": 27}, "structure": {"cell": {"a": 11.269}, "sites": [["Cs", "8c", 0.25, 0.25, 0.25], ["Ag", "4a", 0, 0, 0], ["Bi", "4b", 0.5, 0.5, 0.5], ["Br", "24e", 0.2467, 0, 0]], "relaxed_in": "optB86b-vdW", "starting_structure": "a calculated one from the Materials Project"}, "notes_on_the_results": {"notes": ["Elastic constants in GPa (atoms relaxed under strains of about 1%): C₁₁ = 45.9, C₁₂ = 16.5, C₄₄ = 7.7.", "A polycrystal, by Hill's mean: bulk modulus 26.3 GPa, shear modulus 10.0 GPa, Young's modulus 26.7 GPa, Poisson's ratio 0.33."]}, "run_times": {"this_calculation": ["The learned potential PET-OMat, finite-difference Hessian to precondition DFT's relaxation, 3 runs (10 atoms): 6 to 10 s each on 4 vCPUs (AMD EPYC), summing to 26 s.", "VASP, optB86b-vdW relaxation in a fixed cell for the elastic constants, 3 runs (10 atoms, 4×4×4 k-mesh): from 67 s (1 step) to 3.8 min (3 steps) on 16 vCPUs (AMD EPYC), summing to 7.7 min.", "Together these used 2.1 vCPU-hours."]}}